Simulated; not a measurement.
{"formula": "Hf2Nb2Rh", "space_group": "I4/mmm", "property": "orbital make-up of the electronic states", "method": {"name": "r²SCAN, with Löwdin's projections of the states", "program": "our DFT code", "known_error": "In our tests on 61 crystals, our DFT code and VASP agreed within 0.05 eV on a centre and 1 point on a share nine times in ten, but another choice of orbitals often changes a share by 10 to 60% of itself, and typically moves a centre by 0.1 eV, or by 0.3 for an early metal's d and 0.7 for a metal's p."}, "notes": ["Our DFT code projects the states on free atoms' orbitals, made orthogonal by Löwdin's method, and our own script averages over energy, so counts and shares are approximate.", "A shell's centre is the mean energy of the middle 80% of its filled states, over all its element's atoms, and its marks are the means around their 10% and 90% points. Its count includes its share of the bonds, so a formally empty shell has one too.", "Energies are from the Fermi level, and states are counted down to −12 eV, or −17 for Hf 5d and Nb 4d. A shell may have gaps between its marks, so its centre is a mean and needn't be a level. Weight in a distant band can pull a mark far out, and the centre too.", "Densities of states are of both spins, and are converged to about 5%, except beside narrow peaks and in dips. Those at the Fermi level are averaged over about 0.1 eV, so beside a steep edge they take in its tail.", "The rest of the states lies in shells that aren't named, such as most elements' outer s, or in no orbital, as between the atoms. Most metals' empty p shells aren't projected on, so their neighbours' counts and shares take in part of that weight.", "These states are calculated without spin–orbit coupling, which would split Hf 5d."], "structure": {"cell": {"a": 3.312, "c": 16.665}, "sites": [["Hf", "4e", 0, 0, 0.4033], ["Nb", "4e", 0, 0, 0.2049], ["Rh", "2a", 0, 0, 0]], "relaxed_in": "r²SCAN", "starting_structure": "a calculated one from the Alexandria database"}, "values": {"filled_shells": {"Hf 5d": {"electrons_per_atom": 2.9, "centre_eV": -2.11, "lower_mark_eV": -4.1, "upper_mark_eV": -0.4}, "Nb 4d": {"electrons_per_atom": 4.3, "centre_eV": -1.57, "lower_mark_eV": -3.3, "upper_mark_eV": -0.4}, "Rh 4d": {"electrons_per_atom": 8.3, "centre_eV": -3.05, "lower_mark_eV": -4.3, "upper_mark_eV": -1.4}}, "states_at_the_fermi_level_per_eV_per_atom": 0.94, "mean_states_per_eV_per_atom_in_ranges_from_the_fermi_level": {"−1.5 to 0 eV": 1.14, "−0.3 to 0 eV": 0.98, "0 to 0.3 eV": 0.87, "0 to 1.5 eV": 0.66}, "shares_at_the_fermi_level_percent": {"Nb 4d": 44, "Hf 5d": 33, "Rh 4d": 8, "the rest": 15}, "states_at_the_fermi_level_per_eV_per_atom_of_its_element": {"Hf 5d": 0.77, "Nb 4d": 1.03, "Rh 4d": 0.39}}, "ground_state": {"method": "r²SCAN", "program": "our DFT code", "energy_above_hull_meV_per_atom": 0, "magnetic_order": "none"}, "notes_on_the_results": {"notes": ["Within 1.5 eV of the Fermi level the density of states, per eV and atom and averaged over about 0.1 eV, is highest (1.42) at −1.05 eV. It stays above half of that from −1.93 to +0.33 eV, which reaches beyond those 1.5 eV. Within 1.5 eV of the Fermi level it is lowest (0.41) at +0.90 eV."]}, "run_times": {"this_property": ["Our DFT code, r²SCAN single point with density of states (5 atoms, 11×11×11 k-mesh, 20×20×20 k-mesh for the density of states): 17 s on 16 vCPUs (AMD EPYC)."]}}